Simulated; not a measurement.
{"formula": "Rb3Ta2AsS11", "space_group": "Cc", "property": "the paramagnet's gap, local moments and mass enhancement, from its d electrons' repulsion", "method": {"name": "DFT+DMFT, starting from the crystal as relaxed in r²SCAN+rVV10", "program": "w2dynamics 1.1.5; Quantum ESPRESSO 7.5; TRIQS 4.0.2", "settings": {"double_counting": "fixed", "kelvin": 600, "anion_u": true}, "run_in": "r²SCAN+DMFT at 600 K with a fixed double counting", "by_quantity": ["band gap: r²SCAN+DMFT at 600 K with a fixed double counting, paramagnetic"], "in_general": "Dynamical mean-field theory solves open d shells' density–density repulsion by quantum Monte Carlo, without magnetic order, spin–orbit coupling or correlations between atoms. It starts from DFT, with a fixed U lowering anions' p levels. U is from linear response (±0.5 eV), and J 70% of the atom's. Gaps are mostly within 1 eV of measurement (Fe₂O₃'s is nearly doubled), γ within about threefold. Some Mott insulators stay metallic. Its bands are r²SCAN's, or PBEsol's if that loop fails, lets a d count run away or loses a high spin. In our tests its gaps on r²SCAN's and PBEsol's bands differed by up to about 0.8 eV, either way. On r²SCAN's its γ was lower in 9 of 10 metals, typically by 15%, and so further below measurement in 8. On r²SCAN's bands over a third of the high-spin oxides of Mn, Fe and Co didn't settle, and so got no values. On PBEsol's, the fluoride MnF₂'s gap is 2 to 4 eV too narrow. Quantum ESPRESSO gives the bands and U. TRIQS gives the orbitals and lattice sums, and w2dynamics the Monte Carlo, which TRIQS repeats. Our own scripts run the loop, fit the self-energy, and derive gaps, masses and γ.", "caveats": ["A broad band may give none, though it holds many states. The gap is found from a self-energy that is continued from imaginary frequencies, so gaps that differ by under about 0.4 eV may differ only by noise.", "Hund's coupling, the double counting and the use of a U on anions were chosen here to suit measured gaps, masses and heat capacities, perhaps including this crystal's."]}, "values": {"paramagnet's_state_by_DMFT_(insulator_semimetal_bad_metal_damped_metal_or_Fermi_liquid)": "insulator", "paramagnet's_gap_by_DMFT_in_eV": 2.6, "magnetic_ions'_share_of_the_states_at_the_poorer_edge_of_the_gap_by_DMFT_taken_as_0_if_there_is_no_gap_or_a_wide_band_sets_it_in_%": 0, "mass_enhancement_by_DMFT": null, "electronic_heat_capacity_coefficient_γ_by_DMFT_per_formula_unit_in_mJ/(mol_K²)": null, "paramagnet's_largest_lasting_local_moment_along_one_axis_by_DMFT_in_μB": 0.1, "largest_instantaneous_local_moment_along_one_axis_by_DMFT_in_μB": 1.59}, "structure": {"cell": {"a": 14.492, "b": 12.793, "c": 9.602, "beta": 99.45}, "sites": [["Rb", "4a", 0, 0.0655, 0], ["Rb", "4a", 0.1175, 0.4188, 0.7573], ["Rb", "4a", 0.2478, 0.0782, 0.6701], ["Ta", "4a", 0.1998, 0.2303, 0.2773], ["Ta", "4a", 0.3851, 0.2928, 0.091], ["As", "4a", 0.4656, 0.1568, 0.8296], ["S", "4a", 0.0317, 0.1672, 0.681], ["S", "4a", 0.0959, 0.3047, 0.074], ["S", "4a", 0.1177, 0.3424, 0.4293], ["S", "4a", 0.1328, 0.0826, 0.3308], ["S", "4a", 0.202, 0.2085, 0.0217], ["S", "4a", 0.2986, 0.4566, 0.0359], ["S", "4a", 0.3052, 0.4057, 0.2415], ["S", "4a", 0.332, 0.2509, 0.473], ["S", "4a", 0.3658, 0.1673, 0.3024], ["S", "4a", 0.3997, 0.3151, 0.8379], ["S", "4a", 0.4012, 0.1032, 0.0196]], "relaxed_in": "r²SCAN+rVV10", "starting_structure": "a measured one from the Crystallography Open Database"}, "notes_on_the_results": {"notes": ["DFT+DMFT of the paramagnet at 600 K, by w2dynamics and TRIQS on Quantum ESPRESSO's r²SCAN bands without spin (with a GGA's pseudopotentials). A fixed U, from linear response in other compounds, acts on the p shells: 2 eV on As and 3 eV on S. The d shells have U from linear response in PBEsol and J at 70% of the free atom's: 2.6 and 0.45 eV for Ta1; 2.6 and 0.45 eV for Ta2. Spin–orbit coupling is left out, though in Ta it can decide the state. The double counting is fixed at the bands' own d counts, which holds the shells near those, in place of the density's feedback.", "The paramagnet is an insulator, with a gap of 2.6 eV, where the bands have a gap of 2.6 eV. In their nearest 0.5 eV, the main bodies of states are 1% Ta1 d and 2% Ta2 d on the filled side and 28% Ta1 d and 24% Ta2 d on the empty one.", "Ta1's d shell holds 3.50 electrons with its share of the bonds (3.54 in the bands), and that number fluctuates by ±1.21. Electrons in each orbital: 0.61; 0.61; 0.75; 0.75; 0.79.", "Ta1's moment is 1.59 μB at any instant, as a root mean square along one axis, and 0.03 μB of that lasts rather than being screened. Its d states peak at about −6.0, −2.9, +1.8 and +3.8 eV from the middle of the gap.", "Ta2's d shell holds 3.45 electrons with its share of the bonds (3.49 in the bands), and that number fluctuates by ±1.20. Electrons in each orbital, lowest level first: 0.60; 0.62; 0.67; 0.76; 0.81.", "Ta2's moment is 1.58 μB at any instant, as a root mean square along one axis, and 0.06 μB of that lasts rather than being screened. Its d states peak at about −3.1, +2.0 and +3.7 eV from the middle of the gap. Peaks that lie over 1 eV away are rough, and may merge. A broad band may give none, though it holds many states. The gap is found from a self-energy that is continued from imaginary frequencies, so gaps that differ by under about 0.4 eV may differ only by noise."]}, "run_times": {"this_calculation": ["Quantum ESPRESSO, DFPT@PBEsol linear-response Hubbard U with its ground state (34 atoms, 2 perturbed atoms, coarse k- and q-meshes): 23 min on 16 vCPUs (AMD EPYC)."]}}